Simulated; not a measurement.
{"material": "P-42₁c Pd₄S(100) on Pbcn FeAl₃Si₂(001)", "family": "joints between two conductors", "design": {"substrate": "FeAl3Si2", "film": "Pd4S", "fit": 1}, "method": "One abrupt interface between two stoichiometric slabs in vacuum, at 0 K, with the film strained to the substrate. Indices are on the axes of each space group's standard setting. Each crystal was relaxed beforehand in r²SCAN+rVV10 in VASP. The learned potential PET-MAD ranked its faces and endings, and with D3 chose the arrangement, and but for magnetic metals and some other magnets set the film's thinning and inner displacements and each slab's far face, which DFT holds as they are. r²SCAN+rVV10 in our DFT code (PAW, 480 eV, dipole correction) relaxed up to 6 Å on each side of the interface, and the same atoms of each slab alone, for up to three pairs of endings. The values are those of the pair with the highest work of separation less the cost of its two cuts, which is the potential's less what the bare slabs gain in DFT.", "check_against_measurements": {"summary": "The works were compared with published values for 30 pairs. The 6 pairs of solid elements, whose values rest on estimated surface energies, were 0.27 J/m² off (root mean square), but the 24 of a metal on a carbide, nitride or boride, mostly measured as liquid drops and then raised by 28% (the median by which the solid metals' calculated surface energies exceed their liquids' measured surface tensions), were 1.3 J/m² too high on average, and their differences hardly beat predicting none (1.15 against 1.26 J/m²). The work functions of 41 faces, nearly all of elements, were 0.31 eV off, and 0.11 eV too low on average. Works between other compounds, and the distance, are unchecked. About a fifth of the library was added after this comparison: most of its magnets, ordered alloys and semimetals, every crystal of over 24 atoms, and those with Pr, Nd or a noble gas.", "properties": {"work of separation": {"bar": "missed, with an error in a change of 1.18 J/m², against a bar of 0.45 and 1.44 for predicting no change", "least_change_taken_as_resolved": "1.45 J/m²"}, "contact potential": {"bar": "missed, with an error in a change of 0.41 eV, against a bar of 0.30 and 0.82 for predicting no change", "least_change_taken_as_resolved": "0.45 eV"}}}, "warnings": ["Nothing tests how far the two crystals would react in time, or whether this interface could be grown. Other faces, endings or oxygen contents can give very different values."], "caution": "Some of these results are doubtful; see the notes after them.", "substrate": {"formula": "FeAl3Si2", "space_group": "Pbcn", "lattice_lengths_A": [6.012, 6.014, 9.382], "face": "(001)", "cells_in_the_ending": 1, "outer_planes_before_relaxing": "Al₂, Al₂Si₂ at 1.4 Å, Fe₂ at 2.3 Å", "on_the_relaxed_bare_face": "each element's outermost atom lies at a depth of 0.0 Å for Al, 1.6 Å for Si and 2.5 Å for Fe", "bare_work_function_eV": 4.7}, "film": {"formula": "Pd4S", "space_group": "P-42_1c", "lattice_lengths_A": [5.136, 5.136, 5.599], "face": "(100)", "cells_in_the_ending": 1, "outer_planes_before_relaxing": "Pd, Pd₂ at 0.5 Å, Pd at 1.1 Å, S at 1.8 Å", "on_the_relaxed_bare_face": "each element's outermost atom lies at a depth of 0.0 Å for Pd and 0.1 Å for S", "note": "The lattice lengths are the unstrained crystal's, and the bare levels the strained film's.", "bare_work_function_eV": 5.1}, "fit": "5 cells of Pd₄S(100) on 4 of FeAl₃Si₂(001), with [02-1] along [100], in 144.6 Å² and 269 atoms; the film is strained by +4.7% and −3.9% in the plane and +0.1% along its normal", "values": {"work_of_separation_J_per_m2": 4.8, "shortest_distance_across_A": 2.28, "contact_potential_eV": 0.4}, "standard_errors": {}, "definitions": {"work_of_separation_J_per_m2": "The energy to part the interface into two relaxed slabs, with the film still strained.", "shortest_distance_across_A": "The shortest distance between an atom of the substrate and one of the film.", "contact_potential_eV": "The film's work function less the substrate's, on the bare faces that join."}, "search": ["the learned potential PET-MAD, with D3's dispersion, relaxed 128 placings of 6 pairs of endings, and has a work of separation of 4.78 J/m² for this one", "FeAl₃Si₂ ends, before relaxing and in one cell of its face, in Al₂, Al₂Si₂ at 1.4 Å, Fe₂ at 2.3 Å", "Pd₄S ends, before relaxing and in one cell of its face, in Pd, Pd₂ at 0.5 Å, Pd at 1.1 Å, S at 1.8 Å"], "other_endings": ["in the same DFT with FeAl₃Si₂ ending in Al, Al₂Si₂ at 1.4 Å, Fe₂ at 2.3 Å (the cut goes through a plane of Al₂, and leaves it partly filled, with Al), which ranks 0.51 J/m² behind: contact potential +0.73 eV and work of separation 4.32 J/m², with a bare work function of 4.37 eV for FeAl₃Si₂ and Pd–Al nearest across (its joined cell's furthest atom, of Al, moved 2.28 Å; less sure, for a rearranged joined cell, a rearranged bare slab and the start of a reaction or of mixing)", "in the same DFT with FeAl₃Si₂ ending in Al₂Si₂, Fe₂ at 1.1 Å, Al₂Si₂ at 2.0 Å, which ranks 0.88 J/m² behind: contact potential +0.81 eV and work of separation 3.93 J/m², with a bare work function of 4.28 eV for FeAl₃Si₂ and Pd–Si nearest across (its joined cell's furthest atom, of Pd, moved 1.25 Å; less sure, for a rearranged joined cell and a rearranged bare slab)"], "bonding": "shortest distance across 2.28 Å (Pd–Al, the film's atom first); contacts within 1.17 times their covalent radii and 0.7 Å of both atoms' shortest: Pd–Al 42.2 per nm² at 2.28–3.03 Å, Pd–Si 6.2 per nm² at 2.31–2.83 Å, Pd–Fe 0.7 per nm² at 2.86 Å", "structure": {"cell_A": [[12.023, 0.0, 0.0], [0.0, 12.028, 0.0], [0.0, 0.0, 40.32]], "symbols": "Al Al Si Si Fe Fe Si Si Al Al Al Al Al Al Si Si Fe Fe Si Si Al Al Al Al Al Al Si Si Fe Fe Si Si Al Al Al Al Al Al Si Si Fe Fe Si Si Al Al Al Al Al Al Si Si Fe Fe Si Si Al Al Al Al Al Al Si Si Fe Fe Si Si Al Al Al Al Al Al Si Si Fe Fe Si Si Al Al Al Al Al Al Si Si Fe Fe Si Si Al Al Al Al Al Al Si Si Fe Fe Si Si Al Al Al Al Al Al Si Si Fe Fe Si Si Al Al Al Al Al Al Si Si Fe Fe Si Si Al Al Al Al Al Al Si Si Fe Fe Si Si Al Al Al Al S Pd Pd Pd Pd S Pd Pd Pd Pd S Pd Pd Pd Pd S Pd Pd Pd Pd S Pd Pd Pd Pd S Pd Pd Pd Pd S Pd Pd Pd Pd S Pd Pd Pd Pd S Pd Pd Pd Pd S Pd Pd Pd Pd S Pd Pd Pd Pd S Pd Pd Pd Pd S Pd Pd Pd Pd S Pd Pd Pd Pd S Pd Pd Pd Pd S Pd Pd Pd Pd S Pd Pd Pd Pd S Pd Pd Pd Pd S Pd Pd Pd Pd S Pd Pd Pd Pd S Pd Pd Pd Pd S Pd Pd Pd Pd S Pd Pd Pd Pd S Pd Pd Pd Pd S Pd Pd Pd Pd", "substrate_atoms": 144, "positions_from_the_learned_potential_A": [[3.9, 5.25, 7.31], [5.12, 2.24, 7.31], [2.07, 1.05, 7.58], [0.93, 4.06, 7.59], [0.03, 0.11, 8.36], [2.98, 3.11, 8.36], [5.0, 4.06, 9.24], [4.01, 1.06, 9.24], [0.8, 2.22, 9.43], [2.21, 5.23, 9.44], [12.02, 12.01, 10.68], [3.0, 2.99, 10.68], [5.17, 3.81, 11.96], [3.85, 0.8, 11.96], [0.98, 1.97, 12.12], [2.02, 4.98, 12.12], [0.0, 5.94, 13.02], [3.01, 2.94, 13.02], [3.99, 4.98, 13.92], [5.03, 1.97, 13.92], [2.16, 0.8, 14.08], [0.84, 3.81, 14.08], [3.01, 2.99, 15.39], [12.01, 0.0, 15.36], [3.81, 5.2, 16.69], [5.23, 2.3, 16.66], [1.99, 1.09, 16.88], [1.05, 4.13, 16.91], [11.94, 0.14, 17.65], [3.01, 3.14, 17.74], [4.99, 4.11, 18.74], [4.08, 1.15, 18.6], [0.71, 2.11, 18.86], [2.1, 5.35, 18.99], [11.39, 12.0, 19.97], [2.82, 2.94, 20.1], [3.9, 11.26, 7.31], [5.12, 8.25, 7.31], [2.07, 7.06, 7.58], [0.93, 10.07, 7.59], [0.03, 6.12, 8.36], [2.98, 9.13, 8.36], [5.0, 10.07, 9.24], [4.01, 7.07, 9.24], [0.8, 8.23, 9.43], [2.21, 11.24, 9.44], [12.02, 6.0, 10.68], [3.0, 9.01, 10.68], [5.17, 9.82, 11.96], [3.85, 6.82, 11.96], [0.98, 7.99, 12.12], [2.02, 10.99, 12.12], [0.0, 11.96, 13.02], [3.01, 8.95, 13.02], [3.99, 10.99, 13.92], [5.03, 7.99, 13.92], [2.16, 6.82, 14.08], [0.84, 9.82, 14.08], [3.02, 9.02, 15.37], [0.02, 5.97, 15.38], [3.78, 11.33, 16.66], [5.33, 8.35, 16.49], [1.98, 7.14, 16.89], [1.07, 10.11, 16.83], [0.02, 6.17, 17.72], [3.1, 9.19, 17.67], [5.12, 10.1, 18.43], [4.05, 7.17, 18.29], [1.23, 8.41, 19.19], [2.06, 11.26, 18.88], [11.81, 6.2, 20.23], [3.64, 9.8, 21.06], [9.91, 5.25, 7.31], [11.13, 2.24, 7.31], [8.09, 1.05, 7.58], [6.94, 4.06, 7.59], [6.04, 0.11, 8.36], [8.99, 3.11, 8.36], [11.02, 4.06, 9.24], [10.03, 1.06, 9.24], [6.81, 2.22, 9.43], [8.22, 5.23, 9.44], [6.01, 12.01, 10.68], [9.01, 2.99, 10.68], [11.18, 3.81, 11.96], [9.86, 0.8, 11.96], [6.99, 1.97, 12.12], [8.03, 4.98, 12.12], [6.01, 5.94, 13.02], [9.02, 2.94, 13.02], [10.0, 4.98, 13.92], [11.04, 1.97, 13.92], [8.17, 0.8, 14.08], [6.85, 3.81, 14.08], [8.99, 2.99, 15.36], [5.95, 0.01, 15.35], [9.8, 5.22, 16.58], [11.27, 2.31, 16.56], [7.94, 1.05, 16.74], [7.01, 4.1, 16.92], [5.96, 0.15, 17.65], [9.06, 3.18, 17.66], [11.07, 4.16, 18.45], [9.83, 1.12, 18.29], [7.08, 2.2, 18.84], [8.09, 5.31, 18.96], [6.25, 11.81, 20.08], [9.3, 3.19, 20.18], [9.91, 11.26, 7.31], [11.13, 8.25, 7.31], [8.09, 7.06, 7.58], [6.94, 10.07, 7.59], [6.04, 6.12, 8.36], [8.99, 9.13, 8.36], [11.02, 10.07, 9.24], [10.03, 7.07, 9.24], [6.81, 8.23, 9.43], [8.22, 11.24, 9.44], [6.01, 6.0, 10.68], [9.01, 9.01, 10.68], [11.18, 9.82, 11.96], [9.86, 6.82, 11.96], [6.99, 7.99, 12.12], [8.03, 10.99, 12.12], [6.01, 11.96, 13.02], [9.02, 8.95, 13.02], [10.0, 10.99, 13.92], [11.04, 7.99, 13.92], [8.17, 6.82, 14.08], [6.85, 9.82, 14.08], [9.05, 8.99, 15.32], [5.98, 5.97, 15.36], [9.75, 11.25, 16.58], [11.36, 8.25, 16.54], [8.07, 7.0, 16.71], [7.15, 10.23, 16.88], [6.03, 6.14, 17.66], [9.14, 9.08, 17.57], [11.15, 10.03, 18.31], [10.07, 7.1, 18.36], [7.02, 8.21, 18.55], [8.62, 10.49, 19.32], [5.85, 6.45, 20.14], [11.01, 9.2, 20.76], [0.92, 11.25, 33.01], [0.68, 9.09, 32.3], [10.91, 11.24, 31.92], [0.92, 1.15, 31.74], [2.68, 11.04, 31.53], [2.18, 2.82, 30.57], [0.32, 10.01, 29.82], [11.48, 0.56, 29.34], [2.31, 0.86, 29.21], [3.09, 10.31, 28.78], [0.95, 11.31, 28.0], [0.45, 9.02, 27.27], [10.86, 11.21, 26.83], [0.81, 1.24, 26.64], [2.38, 11.02, 26.15], [2.13, 2.9, 25.52], [0.11, 9.69, 24.36], [11.37, 0.65, 24.39], [2.31, 0.99, 24.2], [2.96, 10.32, 23.49], [0.92, 11.52, 23.19], [0.83, 7.85, 21.73], [10.67, 11.22, 22.08], [0.84, 1.27, 21.4], [1.27, 10.46, 21.12], [3.32, 6.44, 33.01], [3.08, 4.28, 32.3], [1.29, 6.42, 31.92], [3.32, 8.37, 31.74], [5.09, 6.23, 31.53], [4.58, 10.04, 30.57], [2.73, 5.2, 29.82], [1.86, 7.78, 29.34], [4.72, 8.08, 29.21], [5.5, 5.5, 28.78], [3.36, 6.5, 28.0], [2.86, 4.2, 27.27], [1.24, 6.4, 26.83], [3.22, 8.46, 26.64], [4.77, 6.23, 26.1], [4.48, 10.11, 25.49], [2.57, 4.95, 24.49], [2.05, 7.71, 24.26], [4.78, 8.32, 22.92], [5.39, 5.43, 23.49], [3.41, 6.44, 22.92], [2.94, 2.82, 22.39], [1.77, 5.23, 21.6], [3.35, 7.33, 20.5], [4.4, 4.72, 21.02], [5.73, 1.63, 33.01], [5.49, 11.49, 32.3], [3.69, 1.61, 31.92], [5.73, 3.56, 31.74], [7.49, 1.42, 31.53], [6.99, 5.23, 30.57], [5.13, 0.39, 29.82], [4.26, 2.97, 29.34], [7.12, 3.26, 29.21], [7.9, 0.69, 28.78], [5.76, 1.68, 28.0], [5.26, 11.42, 27.27], [3.64, 1.59, 26.83], [5.62, 3.65, 26.64], [7.24, 1.46, 26.09], [6.93, 5.2, 25.45], [5.02, 0.29, 24.68], [4.49, 2.95, 24.41], [7.22, 3.39, 23.91], [7.94, 0.67, 23.32], [5.9, 1.68, 23.02], [5.34, 11.24, 22.22], [3.33, 0.37, 20.72], [5.44, 2.17, 20.67], [8.72, 0.67, 20.39], [8.13, 8.85, 33.01], [7.89, 6.68, 32.3], [6.1, 8.83, 31.92], [8.13, 10.78, 31.74], [9.9, 8.64, 31.53], [9.39, 0.42, 30.57], [7.54, 7.6, 29.82], [6.67, 10.19, 29.34], [9.53, 10.48, 29.21], [10.31, 7.91, 28.78], [8.17, 8.9, 28.0], [7.67, 6.61, 27.27], [6.05, 8.8, 26.83], [8.03, 10.86, 26.64], [9.67, 8.59, 26.16], [9.3, 0.51, 25.5], [7.02, 7.42, 24.74], [6.54, 10.08, 24.33], [9.39, 10.5, 24.28], [10.26, 7.95, 22.74], [8.17, 8.77, 23.31], [7.29, 6.93, 22.06], [5.93, 9.08, 20.52], [8.04, 10.39, 21.68], [8.9, 8.0, 20.18], [10.54, 4.04, 33.01], [10.3, 1.87, 32.3], [8.5, 4.02, 31.92], [10.54, 5.96, 31.74], [0.28, 3.83, 31.53], [11.8, 7.63, 30.57], [9.94, 2.79, 29.82], [9.07, 5.38, 29.34], [11.93, 5.67, 29.21], [0.69, 3.1, 28.78], [10.57, 4.09, 28.0], [10.07, 1.8, 27.27], [8.45, 3.99, 26.83], [10.43, 6.05, 26.64], [0.07, 3.89, 26.14], [11.79, 7.69, 25.49], [9.82, 2.89, 24.75], [8.99, 5.6, 24.15], [11.9, 5.96, 23.9], [0.5, 3.18, 23.46], [10.53, 4.25, 23.05], [10.18, 2.0, 22.17], [7.15, 4.31, 21.09], [9.64, 5.54, 21.24], [11.79, 3.66, 20.63]], "relaxed_positions_A": [[3.9, 5.25, 7.31], [5.12, 2.24, 7.31], [2.07, 1.05, 7.58], [0.93, 4.06, 7.59], [0.03, 0.11, 8.36], [2.98, 3.11, 8.36], [5.0, 4.06, 9.24], [4.01, 1.06, 9.24], [0.8, 2.22, 9.43], [2.21, 5.23, 9.44], [12.02, 12.01, 10.68], [3.0, 2.99, 10.68], [5.17, 3.81, 11.96], [3.85, 0.8, 11.96], [0.98, 1.97, 12.12], [2.02, 4.98, 12.12], [0.0, 5.94, 13.02], [3.01, 2.94, 13.02], [3.99, 4.98, 13.92], [5.03, 1.97, 13.92], [2.16, 0.8, 14.08], [0.84, 3.81, 14.08], [3.0, 3.01, 15.4], [12.01, 0.01, 15.36], [3.83, 5.22, 16.72], [5.22, 2.31, 16.65], [1.99, 1.09, 16.92], [1.05, 4.14, 16.96], [11.93, 0.15, 17.66], [3.01, 3.15, 17.75], [5.06, 4.13, 18.72], [4.1, 1.17, 18.58], [0.74, 2.14, 18.87], [2.13, 5.32, 19.05], [11.4, 12.05, 20.02], [2.87, 2.89, 20.11], [3.9, 11.26, 7.31], [5.12, 8.25, 7.31], [2.07, 7.06, 7.58], [0.93, 10.07, 7.59], [0.03, 6.12, 8.36], [2.98, 9.13, 8.36], [5.0, 10.07, 9.24], [4.01, 7.07, 9.24], [0.8, 8.23, 9.43], [2.21, 11.24, 9.44], [12.02, 6.0, 10.68], [3.0, 9.01, 10.68], [5.17, 9.82, 11.96], [3.85, 6.82, 11.96], [0.98, 7.99, 12.12], [2.02, 10.99, 12.12], [0.0, 11.96, 13.02], [3.01, 8.95, 13.02], [3.99, 10.99, 13.92], [5.03, 7.99, 13.92], [2.16, 6.82, 14.08], [0.84, 9.82, 14.08], [3.03, 9.02, 15.36], [0.02, 5.97, 15.39], [3.78, 11.33, 16.66], [5.33, 8.35, 16.5], [1.98, 7.16, 16.92], [1.08, 10.12, 16.85], [0.02, 6.17, 17.75], [3.1, 9.19, 17.66], [5.13, 10.12, 18.42], [4.06, 7.2, 18.34], [1.23, 8.34, 19.16], [2.06, 11.27, 18.88], [11.8, 6.18, 20.27], [3.7, 9.78, 21.16], [9.91, 5.25, 7.31], [11.13, 2.24, 7.31], [8.09, 1.05, 7.58], [6.94, 4.06, 7.59], [6.04, 0.11, 8.36], [8.99, 3.11, 8.36], [11.02, 4.06, 9.24], [10.03, 1.06, 9.24], [6.81, 2.22, 9.43], [8.22, 5.23, 9.44], [6.01, 12.01, 10.68], [9.01, 2.99, 10.68], [11.18, 3.81, 11.96], [9.86, 0.8, 11.96], [6.99, 1.97, 12.12], [8.03, 4.98, 12.12], [6.01, 5.94, 13.02], [9.02, 2.94, 13.02], [10.0, 4.98, 13.92], [11.04, 1.97, 13.92], [8.17, 0.8, 14.08], [6.85, 3.81, 14.08], [8.98, 2.99, 15.37], [5.95, -0.0, 15.34], [9.82, 5.22, 16.61], [11.25, 2.32, 16.59], [7.94, 1.05, 16.78], [7.01, 4.11, 16.96], [5.94, 0.17, 17.62], [9.05, 3.18, 17.68], [11.06, 4.15, 18.5], [9.81, 1.12, 18.33], [7.05, 2.17, 18.85], [8.1, 5.31, 18.99], [6.27, 11.82, 20.05], [9.25, 3.14, 20.25], [9.91, 11.26, 7.31], [11.13, 8.25, 7.31], [8.09, 7.06, 7.58], [6.94, 10.07, 7.59], [6.04, 6.12, 8.36], [8.99, 9.13, 8.36], [11.02, 10.07, 9.24], [10.03, 7.07, 9.24], [6.81, 8.23, 9.43], [8.22, 11.24, 9.44], [6.01, 6.0, 10.68], [9.01, 9.01, 10.68], [11.18, 9.82, 11.96], [9.86, 6.82, 11.96], [6.99, 7.99, 12.12], [8.03, 10.99, 12.12], [6.01, 11.96, 13.02], [9.02, 8.95, 13.02], [10.0, 10.99, 13.92], [11.04, 7.99, 13.92], [8.17, 6.82, 14.08], [6.85, 9.82, 14.08], [9.03, 9.01, 15.33], [5.98, 5.97, 15.37], [9.77, 11.26, 16.6], [11.35, 8.27, 16.54], [8.08, 7.02, 16.73], [7.17, 10.27, 16.92], [6.03, 6.17, 17.67], [9.15, 9.09, 17.59], [11.17, 10.05, 18.33], [10.08, 7.12, 18.36], [7.05, 8.24, 18.56], [8.65, 10.42, 19.43], [5.89, 6.49, 20.2], [11.09, 9.18, 20.72], [0.91, 11.23, 33.05], [0.67, 9.07, 32.34], [10.9, 11.22, 31.96], [0.91, 1.13, 31.78], [2.67, 11.03, 31.57], [2.17, 2.8, 30.61], [0.31, 9.99, 29.86], [11.47, 0.54, 29.38], [2.3, 0.84, 29.25], [3.08, 10.29, 28.82], [0.95, 11.29, 28.05], [0.44, 9.0, 27.32], [10.85, 11.19, 26.87], [0.8, 1.22, 26.68], [2.41, 11.01, 26.22], [2.12, 2.9, 25.53], [0.05, 9.74, 24.56], [11.4, 0.62, 24.43], [2.26, 0.98, 24.24], [3.02, 10.3, 23.54], [0.94, 11.41, 23.26], [0.89, 7.83, 21.69], [10.76, 11.14, 22.11], [0.93, 1.31, 21.34], [1.36, 10.47, 21.13], [3.31, 6.42, 33.05], [3.07, 4.26, 32.34], [1.28, 6.41, 31.96], [3.31, 8.35, 31.78], [5.08, 6.21, 31.57], [4.58, 10.02, 30.61], [2.72, 5.18, 29.86], [1.85, 7.76, 29.38], [4.71, 8.06, 29.25], [5.49, 5.48, 28.82], [3.35, 6.48, 28.05], [2.85, 4.18, 27.32], [1.23, 6.38, 26.87], [3.21, 8.44, 26.68], [4.79, 6.21, 26.17], [4.49, 10.07, 25.51], [2.56, 5.01, 24.6], [1.95, 7.76, 24.3], [4.85, 8.29, 22.89], [5.3, 5.44, 23.47], [3.34, 6.51, 22.99], [3.0, 2.77, 22.39], [1.77, 5.18, 21.62], [3.4, 7.29, 20.56], [4.39, 4.71, 20.96], [5.72, 1.61, 33.05], [5.48, 11.47, 32.34], [3.68, 1.59, 31.96], [5.72, 3.54, 31.78], [7.48, 1.4, 31.57], [6.98, 5.21, 30.61], [5.12, 0.37, 29.86], [4.25, 2.95, 29.38], [7.11, 3.24, 29.25], [7.89, 0.67, 28.82], [5.75, 1.67, 28.05], [5.25, 11.4, 27.32], [3.63, 1.57, 26.87], [5.61, 3.63, 26.68], [7.23, 1.44, 26.12], [6.92, 5.18, 25.5], [4.99, 0.26, 24.74], [4.46, 2.93, 24.46], [7.12, 3.4, 23.93], [7.96, 0.72, 23.32], [5.87, 1.63, 23.09], [5.43, 11.29, 22.24], [3.42, 0.34, 20.7], [5.48, 2.2, 20.74], [8.72, 0.62, 20.45], [8.12, 8.83, 33.05], [7.88, 6.66, 32.34], [6.09, 8.81, 31.96], [8.12, 10.76, 31.78], [9.89, 8.62, 31.57], [9.38, 0.4, 30.61], [7.53, 7.58, 29.86], [6.66, 10.17, 29.38], [9.52, 10.46, 29.25], [10.3, 7.89, 28.82], [8.16, 8.88, 28.05], [7.66, 6.59, 27.32], [6.04, 8.78, 26.87], [8.02, 10.84, 26.68], [9.65, 8.6, 26.21], [9.3, 0.52, 25.54], [7.03, 7.38, 24.79], [6.55, 10.03, 24.35], [9.37, 10.55, 24.31], [10.34, 7.92, 22.68], [8.29, 8.69, 23.45], [7.34, 6.92, 22.11], [5.98, 9.16, 20.51], [8.11, 10.31, 21.79], [8.94, 7.95, 20.2], [10.53, 4.02, 33.05], [10.29, 1.85, 32.34], [8.49, 4.0, 31.96], [10.53, 5.95, 31.78], [0.27, 3.81, 31.57], [11.79, 7.61, 30.61], [9.93, 2.77, 29.86], [9.06, 5.36, 29.38], [11.92, 5.65, 29.25], [0.68, 3.08, 28.82], [10.56, 4.07, 28.05], [10.06, 1.78, 27.32], [8.44, 3.97, 26.87], [10.42, 6.03, 26.68], [0.03, 3.85, 26.17], [11.74, 7.65, 25.54], [9.73, 2.8, 24.74], [8.97, 5.5, 24.19], [11.84, 5.92, 23.98], [0.56, 3.19, 23.49], [10.54, 4.19, 23.08], [10.28, 1.92, 22.18], [7.12, 4.32, 21.11], [9.63, 5.49, 21.28], [11.74, 3.65, 20.68]], "largest_force_eV_per_A": 0.054}, "notes_on_the_results": {"warnings": ["The joined cell has rearranged, moving an atom of Al in FeAl₃Si₂ by 2.2 Å and an atom of Pd in Pd₄S by 1.8 Å, and another search could end elsewhere.", "The crystals have begun to react or mix, and the values include that. These atoms have lost at least half of their shortest bonds to their own crystal, and are bonded to the other: 1 Al of FeAl₃Si₂ (from Al to Pd) and 2 Pd of Pd₄S (from S to Si).", "Alone, the slab of Pd₄S has rearranged, moving an atom of S by 1.7 Å. Its bare levels are that slab's, and the work is measured against it."]}, "run_times": ["structure search with the learned potential PET-MAD and D3 (269 atoms): 1,157 s on 16 vCPUs (Intel Xeon).", "r²SCAN+rVV10 relaxation of a slab in our DFT code, 7 runs (125 to 269 atoms): 212 to 2,247 s each on 16 vCPUs (Intel Xeon).", "r²SCAN+rVV10 single point of a slab in our DFT code, 3 runs (269 atoms): 533 to 985 s each on 60 vCPUs (AMD EPYC, Intel Xeon).", "r²SCAN+rVV10 single point of a slab in our DFT code, 4 runs (125 to 144 atoms): 321 to 374 s each on 16 vCPUs (Intel Xeon)."]}